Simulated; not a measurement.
{"formula": "Na4MgTeO6", "space_group": "C2", "property": "point defect", "of": {"defect": "interstitial O"}, "method": {"name": "r²SCAN supercell at one k-point, searched from several starting structures in PBEsol, relaxed in VASP, given its energies by single points in our DFT code, corrected for its size, and set against HSE06's band edges", "program": "VASP 6.6.1 for the supercells' structures, with our DFT code for their energies, our DFT code for the band edges and the permittivity, and pydefect 0.10.1 for the correction", "known_error": "This sort of defect wasn't checked systematically, but donors' levels deeper than 0.1 eV were 0.4 eV from measured ones on average, and anion vacancies' 0.6 eV; formation energies were 0.5 eV off for Schottky and Frenkel pairs, nearly all in halides, and a like calculation of neutral oxygen vacancies was 0.8 eV off. All those tests but the oxygen vacancies' had VASP's energies for the supercells, and not our DFT code's. The cells weren't relaxed again in our DFT code, which would usually change the energies only slightly. A capture's relaxation and emission peak are more sensitive to that."}, "notes": ["Charges from +2 to −2 were calculated, in a supercell of 96 atoms whose images lie 10.9 Å apart. There, at one mean-value k-point, away from Γ, VASP relaxed 16 defect structures with PBEsol, and then, with r²SCAN, the best at each charge that the defect held. A relaxation stops, often at its first step in the second functional, once it is predicted to gain under 4 meV more in the first or 8 meV in the second, and that gain is counted. One that runs out of steps may have up to 50 meV left. The size correction (after Kumagai and Oba) uses a static permittivity of 6.8 to 10.8 by axis.", "O₂ is taken as no richer than at 1000 K and 1 bar, and all else is at 0 K.", "The remaining notes are on the crystal's structure and ground state.", "The gap in r²SCAN is typically 20 to 30% too narrow, by our tests."], "caution": "Some of these results are doubtful; see the notes after them.", "structure": {"cell": {"a": 5.449, "b": 9.397, "c": 5.67, "beta": 109.25}, "sites": [["Na", "2a", 0, 0, 0], ["Na", "2a", 0, 0.3177, 0], ["Na", "2a", 0, 0.6637, 0], ["Na", "2b", 0, 0.1597, 0.5], ["Mg", "2b", 0, 0.8273, 0.5], ["Te", "2b", 0, 0.4927, 0.5], ["O", "4c", 0.2001, 0.6477, 0.7077], ["O", "4c", 0.225, 0.4811, 0.296], ["O", "4c", 0.2361, 0.351, 0.709]], "relaxed_in": "r²SCAN", "starting_structure": "a guess, made by putting other elements into another crystal's structure, and relaxing or resizing it with learned potentials"}, "values": {"host_band_gap_eV": 4.6, "stable_charges": [1, 0], "transition_levels": [{"charges": "+1/0", "above_valence_band_eV": 1.54, "below_conduction_band_eV": 3.06}], "formation_energy_with_fermi_level_at_valence_band_top_eV": {"+2": 1.51, "+1": 1.12, "0": 2.66, "-1": 7.53, "-2": 12.28}, "formation_energy_with_fermi_level_in_mid_gap_eV": 2.66, "growth_for_these_energies": {"favours_the_defect": "most", "chemical_potentials_from_elements_at_0_K_eV": {"O": -1.1}, "in_equilibrium_with": ["O₂ gas at 1000 K and 1 bar"]}, "opposite_growth": {"chemical_potentials_from_elements_at_0_K_eV": {"O": -2.42}, "in_equilibrium_with": ["solid MgO from the Materials Project", "solid Na₂Te from the Materials Project", "solid Na₆TeO₆ (structure by analogy)"], "adds_to_formation_energy_eV": 1.32}, "unpaired_electrons": {"+1": 1, "0": 0}, "capture_of_a_carrier": {"charge_before": 1, "captures": "electron", "zero_phonon_line_eV": 3.07, "relaxation_energy_eV": 1.33, "mean_phonon_energy_meV": 83, "huang_rhys_factor": 16.0, "classical_barrier_to_nonradiative_capture_eV": 0.57, "emission_peak_if_radiative_eV": 1.74, "emission_width_at_300_K_eV": 0.81}}, "ground_state": {"method": "r²SCAN", "program": "our DFT code", "energy_above_hull_meV_per_atom": 0, "magnetic_order": "none"}, "notes_on_the_results": {"notes": ["Aligned by the mean electrostatic potential, HSE06's valence-band top lies 0.86 eV below r²SCAN's, and its conduction-band bottom 0.27 eV above r²SCAN's, whose gap is 3.48 eV with the supercell's settings. These values leave out spin–orbit coupling, which hardly changes the ground state's gap. Unless it is said below, a deep level stays put while those edges move, so its depth changes by that edge's shift.", "The formation energies and levels are from single points in our DFT code with r²SCAN, at the same k-point, on the structures that VASP relaxed: the perfect cell's and the defect's at charges of +2, +1, 0, −1 and −2. The elements' energies are our DFT code's too, as the chemical potentials are. The structures, the spins, the orbitals that decide which states count and the relaxation that follows a capture are VASP's. So are r²SCAN's own gap and band edges above, and the energy by which the perfect crystal traps a carrier, which therefore compares only roughly with the energies here.", "No negative state was found to be stable in the gap (though the crossing (0/−1) lies only 0.27 eV inside the conduction band).", "At a charge of 0, it has 1 O at 1.46 Å. At a charge of +1, with one unpaired electron and 79% of the atoms' spin on two O, it has 1 O at 1.35 Å.", "At a charge of +2 it or the atoms near it can rearrange, but the best such structure that was found misses being stable by 0.39 eV where it comes nearest: it has 1 O at 1.39 Å.", "From its element at 0 K, whatever else that would form, it costs 1.10 eV less.", "At a charge of +1 the defect can capture an electron from the conduction-band bottom, which frees 3.07 eV. The atoms then move, by 2.1 amu^½ Å in mass-weighted distance, and give 1.33 eV to phonons, so the emission peaks at 1.74 eV. Of that relaxation, 0.43 eV is the correction for the cell's size, mostly for the ions' polarisation beyond it. The motion and its forces are only those within the cell. By the forces that set off that motion, the phonons' mean energy is 83 meV, and so the Huang–Rhys factor is 16. That makes the band 0.78 eV wide at half its height in the cold, and 0.81 eV at 300 K. The two states' parabolas cross 0.57 eV up, which is the classical barrier to capture without light. Any error in HSE06's gap passes into these energies. Stiff modes rule the phonons' mean energy, so the Huang–Rhys factor is a lower bound. The electron is taken from its band's edge, though by this method it first traps itself in this crystal, by 0.48 eV, which would lower the zero-phonon line by as much. In our tests in GaN, this method's emission peaks were 0.15 to 0.9 eV too low.", "Each charge's spin was chosen at a k-point that splits degenerate levels, and in PBEsol unless another came close there, so a higher one may be the true one. Only its likeliest places were calculated, so a lower one may have been missed. Only the nearest neighbours are listed, so longer bonds may be left out. HSE06 often makes so wide a gap too narrow, by a few tenths of an eV or, in the widest, by over 2 eV, so levels may lie further from one edge or both than is given, and one just inside the true gap may be missed. The edges' error also passes into the formation energies of charged states, and of those with a shallow or localised carrier.", "Another form of this crystal is 1 meV per atom lower, so this one may be unstable to a distortion that this supercell can't hold."]}, "run_times": {"this_property": ["Our DFT code, r²SCAN single point (12 atoms, 84 k-points): 12 s on 4 vCPUs (Intel Xeon).", "Our DFT code, HSE06 single point with band energies (12 atoms, 36 k-points, bands at 1 k-point): 48 s on 16 vCPUs (Intel Xeon).", "Our DFT code, r²SCAN single point with band energies (12 atoms, 135 k-points, bands at 4 k-points): 17 s on 4 vCPUs (Intel Xeon).", "Our DFT code, r²SCAN DFPT Γ-point phonons, permittivity and Born charges with their ground state (12 atoms, 84 k-points, further k-points of its own for the field's response): 41 s on 16 vCPUs (Intel Xeon).", "pydefect, finite-size charge corrections, 16 runs: 1 to 2 s each on 4 vCPUs (AMD EPYC), summing to 29 s.", "Our DFT code, r²SCAN single point, 6 runs (1 k-point): from 29 s (97 atoms, charged cell) to 67 s (97 atoms, spin-polarised, charged cell) on 4 vCPUs (Intel Xeon), summing to 4.3 min.", "Its runs, timed or not, include those on the perfect crystal, and any on an element, but not those behind its hull of competing phases."]}}